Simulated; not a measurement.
{"formula": "NaLa(SO4)2", "space_group": "P-1", "property": "Seebeck coefficient against doping and temperature", "of": {"carriers": "holes"}, "method": {"name": "Boltzmann equation at a constant relaxation time, on r²SCAN's bands with spin–orbit coupling", "program": "The DFT code and BoltzTraP2 26.3.1", "known_error": "In our only tests with gaps over 1 eV in r²SCAN, on three oxides and TiCoSb, whose gaps reach 2.2 eV, it fell short of all 14 measured coefficients, typically by a third."}, "notes": ["BoltzTraP2 interpolated the bands from 88 k-points that symmetry leaves distinct, and misses further points near the edges by about 1 meV.", "Each mass is that of one parabolic band with as many holes and the same conductivity or Seebeck coefficient.", "While one sign of carrier conducts, the coefficient depends on how the relaxation time changes with energy, and not on its length. The second set of values has scattering in proportion to the density of states, which in doped crystals missed measurements by more, nearly always falling short, and sometimes had the wrong sign.", "Doping only moves the Fermi level in the static crystal's bands, which is crude at 10²¹ per cm³. Phonon drag and polarons are left out, and whether the crystal can be so doped or so heated isn't calculated.", "The remaining notes are on the crystal's structure and ground state.", "The gap in r²SCAN is typically 20 to 30% too narrow, by our tests."], "caution": "Some of these results are doubtful; see the notes after them.", "structure": {"cell": {"a": 6.449, "b": 6.757, "c": 7.083, "alpha": 87.47, "beta": 88.37, "gamma": 77.68}, "sites": [["Na", "2i", 0.0812, 0.211, 0.1514], ["La", "2i", 0.3787, 0.2719, 0.6769], ["S", "2i", 0.1219, 0.7018, 0.3382], ["S", "2i", 0.3953, 0.8003, 0.8241], ["O", "2i", 0.013, 0.6224, 0.186], ["O", "2i", 0.0389, 0.2374, 0.5106], ["O", "2i", 0.2208, 0.8699, 0.2703], ["O", "2i", 0.2291, 0.9786, 0.8718], ["O", "2i", 0.3037, 0.542, 0.4087], ["O", "2i", 0.2965, 0.6273, 0.7967], ["O", "2i", 0.4398, 0.2515, 0.0313], ["O", "2i", 0.5019, 0.1365, 0.3548]], "relaxed_in": "r²SCAN", "starting_structure": "a calculated one from the Materials Project"}, "values": {"net_doping_per_cm3": [1e+18, 1e+19, 1e+20, 1e+21], "seebeck_coefficient_microvolt_per_K": {"300 K": [729, 530, 332, 133], "600 K": [771, 573, 374, 172], "900 K": [799, 600, 402, 202]}, "seebeck_coefficient_with_scattering_by_density_of_states_microvolt_per_K": {"300 K": [711, 513, 317, 132], "600 K": [762, 563, 365, 163], "900 K": [785, 587, 388, 186]}, "seebeck_coefficient_by_axis_microvolt_per_K": {"best conducting": {"300 K": [737, 539, 340, 138], "600 K": [767, 569, 370, 165], "900 K": [787, 589, 390, 187]}, "second": {"300 K": [685, 486, 287, 83], "600 K": [755, 557, 359, 169], "900 K": [812, 614, 416, 226]}, "third": {"300 K": [818, 620, 428, 280], "600 K": [900, 702, 503, 296], "900 K": [897, 699, 500, 295]}}, "conductivity_over_relaxation_time_1e18_per_ohm_m_s": {"300 K": [0.0045, 0.045, 0.45, 4.0], "600 K": [0.0032, 0.032, 0.32, 2.9], "900 K": [0.0023, 0.023, 0.23, 2.1]}, "conductivity_over_relaxation_time_by_axis_1e18_per_ohm_m_s": {"best conducting": {"300 K": [0.011, 0.11, 1.1, 10], "600 K": [0.0078, 0.078, 0.77, 7.0], "900 K": [0.0054, 0.054, 0.53, 4.8]}, "second": {"300 K": [0.0026, 0.026, 0.25, 1.7], "600 K": [0.0014, 0.014, 0.14, 1.1], "900 K": [0.00099, 0.0098, 0.097, 0.88]}, "third": {"300 K": [0.0002, 0.002, 0.02, 0.22], "600 K": [0.00041, 0.0041, 0.041, 0.47], "900 K": [0.0005, 0.005, 0.05, 0.53]}}, "fermi_level_below_the_valence_band_top_eV": {"300 K": [-0.17, -0.11, -0.05, 0.03], "600 K": [-0.38, -0.26, -0.14, -0.01], "900 K": [-0.61, -0.43, -0.25, -0.06]}, "conductivity_mass_in_electron_masses": {"300 K": [6.2, 6.2, 6.3, 7.1], "600 K": [8.8, 8.8, 8.9, 9.9], "900 K": [12, 12, 12, 14]}, "seebeck_mass_in_electron_masses": {"300 K": [6.2, 6.2, 6.1, 5.2], "600 K": [4.3, 4.3, 4.2, 3.8], "900 K": [3.5, 3.5, 3.5, 3.2]}, "highest_power_factor_over_relaxation_time_1e10_W_per_m_K2_s": {"300 K": 7.9, "600 K": 8.7, "900 K": 8.4}, "doping_at_that_power_factor_per_cm3": {"300 K": 5e+20, "600 K": 8e+20, "900 K": 1e+21}, "seebeck_coefficient_at_that_power_factor_microvolt_per_K": {"300 K": 186, "600 K": 196, "900 K": 202}, "gap_of_these_bands_eV": 5.08}, "ground_state": {"method": "r²SCAN", "program": "dft", "energy_above_hull_meV_per_atom": 0, "magnetic_order": "none"}, "notes_on_the_results": {"notes": ["The holes are so heavy that they may hop rather than move in bands, which the calculation assumes.", "The bands have a gap of 5.08 eV, against a gap of 5.14 eV without spin–orbit coupling. r²SCAN puts empty f bands too low and filled ones too high, so these results would be unreliable if the narrow f bands of La lay near a band edge, which this calculation doesn't tell.", "Within 0.3 eV of their top, the valence bands have maxima at the zone-boundary point k = (0.5, 0, 0.5) (one valley), at the zone-boundary point k = (0.5, 0.5, 0) (one valley, 0.11 eV lower), at the zone-boundary point k = (0.5, 0, 0) (one valley, 0.14 eV lower) and at the zone-boundary point k = (0, 0, 0.5) (one valley, 0.29 eV lower). Here k is in the reciprocal axes of the conventional cell. Valleys with a barrier of under 15 meV between them count as one.", "The values without an axis are for grains of all orientations side by side. In so low a symmetry the axes are the conductivity's principal ones, which are found anew at each doping and temperature. It can conduct under 5% as well along the third as it does at best, so the coefficient there is of little use.", "The highest power factor is sought among the dopings of 10¹⁷ to 10²¹ per cm³ that give the coefficient the carriers' own sign, and leave the Fermi level within 0.5 eV of the gap. At 900 K it is still rising at one of those limits.", "The remaining notes are on the crystal's structure and ground state.", "Learned potentials relaxed some other structures of this formula and put them higher, and DFT didn't calculate them, so one may still be lower."]}, "run_times": {"this_property": ["r²SCAN+SOC single point with band energies, 2 runs (24 atoms, 36 k-points): 41 s (bands at 54 k-points) and 52 s (bands at 74 k-points) on 16 vCPUs (AMD EPYC).", "BoltzTraP2, band interpolation and Boltzmann transport (24 atoms, 26 bands, 88 irreducible k-points): 6 s on 4 vCPUs (AMD EPYC).", "BoltzTraP2, band interpolation and search for valleys (24 atoms, 26 bands, 88 irreducible k-points): 3 s on 4 vCPUs (AMD EPYC).", "Together these used 25 vCPU-minutes."]}}